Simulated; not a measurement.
{"formula": "KBaTaO4", "space_group": "I4mm", "property": "Bader charges", "method": {"name": "r²SCAN, with Bader's analysis of the density", "program": "our DFT code", "known_error": "In our tests on over 100 crystals, our DFT code's and VASP's mean charges of an element differed by 0.01 e in the median, and by about 0.3 e at most, in perchlorates, where our DFT code's match a calculation with all the electrons."}, "notes": ["Sites are numbered by element in the order of the structure's list, and are given only where an element's atoms differ by 0.05 e or more.", "A Bader charge is not an oxidation state: in a salt it's usually smaller, and in an alloy it also counts how the atoms share the space.", "Our own script averages the atoms' charges, and gives any maximum of the density on a bond between two like atoms of a non-metal or metalloid to those atoms.", "The values leave out spin–orbit coupling.", "The remaining notes are on the crystal's structure and ground state.", "The gap in r²SCAN is typically 20 to 30% too narrow, by our tests."], "structure": {"cell": {"a": 4.019, "c": 13.487}, "sites": [["K", "2a", 0, 0, 0], ["Ba", "2a", 0, 0, 0.305], ["Ta", "2a", 0, 0, 0.6453], ["O", "2a", 0, 0, 0.504], ["O", "2a", 0, 0, 0.7964], ["O", "4b", 0, 0.5, 0.1531]], "relaxed_in": "r²SCAN", "starting_structure": "a calculated one from the Alexandria database"}, "values": {"mean_charges_e": {"K": 0.83, "Ba": 1.57, "Ta": 2.99, "O": -1.35}, "charges_of_unlike_sites_e": {"O1": -1.32, "O2": -1.4, "O3": -1.34}, "mean_basin_volumes_Å3": {"K": 17.9, "Ba": 24.1, "Ta": 9.0, "O": 14.5}}, "ground_state": {"method": "r²SCAN", "program": "our DFT code", "energy_above_hull_meV_per_atom": 0, "magnetic_order": "none"}, "run_times": {"this_property": ["Our DFT code, r²SCAN single point with Bader charges (7 atoms, 400 k-points): 15 s on 4 vCPUs (Intel Xeon)."]}}